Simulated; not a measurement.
{"formula": "Sr3Ga4Ge2", "space_group": "C2/m", "property": "Bader charges", "method": {"name": "r²SCAN, with Bader's analysis of the density", "program": "our DFT code", "known_error": "In our tests on over 100 crystals, our DFT code's and VASP's mean charges of an element differed by 0.01 e in the median, and by about 0.3 e at most, in perchlorates, where our DFT code's match a calculation with all the electrons."}, "notes": ["Sites are numbered by element in the order of the structure's list, and are given only where an element's atoms differ by 0.05 e or more.", "A Bader charge is not an oxidation state: in a salt it's usually smaller, and in an alloy it also counts how the atoms share the space.", "Our own script averages the atoms' charges, and gives any maximum of the density on a bond between two like atoms of a non-metal or metalloid to those atoms.", "Electrons between the atoms, as in an electride, count as an atom's unless the density has a maximum there."], "values": {"mean_charges_e": {"Sr": 1.37, "Ga": -0.5, "Ge": -1.05}, "charges_of_unlike_sites_e": {"Ga1": -0.44, "Ga2": -0.56}, "mean_basin_volumes_Å3": {"Sr": 20.5, "Ga": 25.6, "Ge": 30.7}}, "structure": {"cell": {"a": 12.048, "b": 4.283, "c": 8.779, "beta": 95.4}, "sites": [["Sr", "2a", 0, 0, 0], ["Sr", "4i", 0.3313, 0, 0.3343], ["Ga", "4i", 0.0461, 0, 0.3818], ["Ga", "4i", 0.2682, 0, 0.9414], ["Ge", "4i", 0.3842, 0, 0.7202]], "relaxed_in": "r²SCAN", "starting_structure": "a calculated one from the Alexandria database"}, "ground_state": {"method": "r²SCAN", "program": "our DFT code", "energy_above_hull_meV_per_atom": 1, "magnetic_order": "none"}, "run_times": {"this_property": ["Our DFT code, r²SCAN single point with Bader charges (9 atoms, 384 k-points): 14 s on 16 vCPUs (AMD EPYC)."]}}